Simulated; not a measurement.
{"material": "amorphous Sc₀.₈Zr₀.₂O₁.₆ on 4H-SiC", "family": "amorphous insulators on GaN and silicon carbide", "design": {"channel": "4H-SiC", "host": "Sc", "guest": "Zr", "share": 0.2, "nitrogen": 0}, "what": "one periodic stack of amorphous Sc₀.₈Zr₀.₂O₁.₆ and 4H-SiC(0001), with two interfaces", "formula": "Sc32Zr8C120H24O76Si120", "method": "Quenched from the melt with the learned potential PET-MAD, and partly relaxed in r²SCAN with the channel's inner planes held. The barriers use this stack's line-up, HSE06 edges for the channel, and dielectric-dependent PBE0 edges for the vibrating glass. The channel is two mirrored halves, whose backs are capped with hydrogen and face each other across a gap.", "check_against_measurements": {"summary": "Barriers for holes were compared with 18 photoemission values from three groups, mostly of simple oxides on GaN. A change of insulator within one group's values was 0.63 eV off, against 1.03 eV for predicting no change, but among the metal oxides alone it was hardly better than predicting no change. Barriers for electrons failed the same check (1.6 eV off, no better than no change), and oxynitrides, the interface's own dipole and the other properties are unchecked.", "properties": {"barrier for holes": {"bar": "missed, with an error in a change of 0.63 eV, where 0.5 was allowed and predicting no change gives 1.03", "least_change_taken_as_resolved": "0.65 eV"}}, "failed": {"barrier for electrons": "an error in a change of 1.63 eV, against a bar of 0.50 and 1.60 for predicting no change"}}, "known_limit": "Against 12 measured cases on GaN and SiC, ten of this method's conduction edges were within about 0.8 eV, as often high as low. MgO's was about 3 eV too low, and that of an oxide of Al and Ti 1.5 eV too high. So a change in the barrier for electrons between insulators was no better than predicting none.", "caveats": ["By our own rule, a cell is partly crystallised if its cations' strongest Bragg peak is over half a perfect crystal's. Glassy ones have 0.15 to 0.4 of it, and some lie between.", "The hybrid's gaps of these glasses can miss those of real films by about 2 eV either way. Silica's is 9.9 eV against a measured 8.9 (Afanas'ev and Stesmans, 2000), and MgO's barriers on GaN are 2.3 eV for holes and 0.1 for electrons, against a measured 1.2 and 2.8 (Supardan and colleagues, 2019)."], "quench_ps": 13.8, "partly_crystallised": false, "strongest_bragg_peak_of_the_cations": 0.336, "barriers_ev": {"electrons": 0.226, "holes": 2.385}, "r2scan_gap_at_one_k_point_ev": 2.315, "largest_force_left_ev_angstrom": 0.063, "structure_from_learned_potential": {"lattice_angstrom": [[9.228, 5.328, 0.0], [-9.228, 5.328, 0.0], [0.0, 0.0, 46.323]], "sites_fractional": [["Si", 0.9978, 0.4962, 0.5922], ["Si", 0.1649, 0.8335, 0.5921], ["Si", 0.9993, 0.9986, 0.5928], ["Si", 0.1628, 0.3283, 0.5922], ["Si", 0.33, 0.6645, 0.5922], ["Si", 0.3328, 0.1654, 0.592], ["Si", 0.4968, 0.497, 0.5914], ["Si", 0.6646, 0.8292, 0.5925], ["Si", 0.4978, 0.9965, 0.5912], ["Si", 0.6645, 0.3346, 0.5913], ["Si", 0.8341, 0.6664, 0.5921], ["Si", 0.829, 0.1653, 0.5923], ["C", 0.1645, 0.6646, 0.5785], ["C", 0.3328, 0.9986, 0.5783], ["C", 0.1654, 0.1654, 0.5781], ["C", 0.3292, 0.4973, 0.5788], ["C", 0.4979, 0.8296, 0.5785], ["C", 0.4979, 0.3325, 0.5778], ["C", 0.665, 0.6643, 0.5782], ["C", 0.8306, 0.9983, 0.5795], ["C", 0.664, 0.1652, 0.5781], ["C", 0.8338, 0.4993, 0.5783], ["C", 0.9991, 0.8332, 0.5782], ["C", 0.9975, 0.3298, 0.5786], ["Si", 0.1661, 0.6663, 0.5376], ["Si", 0.3331, 0.9998, 0.5375], ["Si", 0.1664, 0.1665, 0.5375], ["Si", 0.3323, 0.4994, 0.5376], ["Si", 0.4995, 0.8325, 0.5375], ["Si", 0.4995, 0.3332, 0.5373], ["Si", 0.6665, 0.6664, 0.5375], ["Si", 0.8328, 0.9997, 0.538], ["Si", 0.6662, 0.1664, 0.5374], ["Si", 0.8337, 0.5001, 0.5375], ["Si", 0.9999, 0.8335, 0.5376], ["Si", 0.9995, 0.3326, 0.5376], ["C", 0.1667, 0.5, 0.5238], ["C", 0.3333, 0.8333, 0.5238], ["C", 0.1667, 1.0, 0.5238], ["C", 0.3333, 0.3333, 0.5238], ["C", 0.5, 0.6667, 0.5238], ["C", 0.5, 0.1667, 0.5238], ["C", 0.6667, 0.5, 0.5238], ["C", 0.8333, 0.8333, 0.5238], ["C", 0.6667, 1.0, 0.5238], ["C", 0.8333, 0.3333, 0.5238], ["C", 0.0, 0.6667, 0.5238], ["C", 0.0, 0.1667, 0.5238], ["Si", 0.1667, 0.5, 0.4829], ["Si", 0.3333, 0.8333, 0.4829], ["Si", 0.1667, 1.0, 0.4829], ["Si", 0.3333, 0.3333, 0.4829], ["Si", 0.5, 0.6667, 0.4829], ["Si", 0.5, 0.1667, 0.4829], ["Si", 0.6667, 0.5, 0.4829], ["Si", 0.8333, 0.8333, 0.4829], ["Si", 0.6667, 1.0, 0.4829], ["Si", 0.8333, 0.3333, 0.4829], ["Si", 0.0, 0.6667, 0.4829], ["Si", 0.0, 0.1667, 0.4829], ["C", 0.1667, 0.6667, 0.4693], ["C", 0.3333, 0.0, 0.4693], ["C", 0.1667, 0.1667, 0.4693], ["C", 0.3333, 0.5, 0.4693], ["C", 0.5, 0.8333, 0.4693], ["C", 0.5, 0.3333, 0.4693], ["C", 0.6667, 0.6667, 0.4693], ["C", 0.8333, 0.0, 0.4693], ["C", 0.6667, 0.1667, 0.4693], ["C", 0.8333, 0.5, 0.4693], ["C", 0.0, 0.8333, 0.4693], ["C", 0.0, 0.3333, 0.4693], ["Si", 0.1667, 0.6667, 0.4285], ["Si", 0.3333, 0.0, 0.4285], ["Si", 0.1667, 0.1667, 0.4285], ["Si", 0.3333, 0.5, 0.4285], ["Si", 0.5, 0.8333, 0.4285], ["Si", 0.5, 0.3333, 0.4285], ["Si", 0.6667, 0.6667, 0.4285], ["Si", 0.8333, 0.0, 0.4285], ["Si", 0.6667, 0.1667, 0.4285], ["Si", 0.8333, 0.5, 0.4285], ["Si", 0.0, 0.8333, 0.4285], ["Si", 0.0, 0.3333, 0.4285], ["C", 1.0, 0.5, 0.4151], ["C", 0.1667, 0.8333, 0.4151], ["C", 0.0, 0.0, 0.4151], ["C", 0.1667, 0.3333, 0.4151], ["C", 0.3333, 0.6667, 0.4151], ["C", 0.3333, 0.1667, 0.4151], ["C", 0.5, 0.5, 0.4151], ["C", 0.6667, 0.8333, 0.4151], ["C", 0.5, 1.0, 0.4151], ["C", 0.6667, 0.3333, 0.4151], ["C", 0.8333, 0.6667, 0.4151], ["C", 0.8333, 0.1667, 0.4151], ["Si", 1.0, 0.5, 0.3742], ["Si", 0.1667, 0.8333, 0.3742], ["Si", 0.0, 0.0, 0.3742], ["Si", 0.1667, 0.3333, 0.3742], ["Si", 0.3333, 0.6667, 0.3742], ["Si", 0.3333, 0.1667, 0.3742], ["Si", 0.5, 0.5, 0.3742], ["Si", 0.6667, 0.8333, 0.3742], ["Si", 0.5, 1.0, 0.3742], ["Si", 0.6667, 0.3333, 0.3742], ["Si", 0.8333, 0.6667, 0.3742], ["Si", 0.8333, 0.1667, 0.3742], ["C", 0.1667, 0.6667, 0.3606], ["C", 0.3333, 0.0, 0.3606], ["C", 0.1667, 0.1667, 0.3606], ["C", 0.3333, 0.5, 0.3606], ["C", 0.5, 0.8333, 0.3606], ["C", 0.5, 0.3333, 0.3606], ["C", 0.6667, 0.6667, 0.3606], ["C", 0.8333, 0.0, 0.3606], ["C", 0.6667, 0.1667, 0.3606], ["C", 0.8333, 0.5, 0.3606], ["C", 0.0, 0.8333, 0.3606], ["C", 0.0, 0.3333, 0.3606], ["H", 0.1667, 0.6667, 0.3375], ["H", 0.3333, 0.0, 0.3375], ["H", 0.1667, 0.1667, 0.3375], ["H", 0.3333, 0.5, 0.3375], ["H", 0.5, 0.8333, 0.3375], ["H", 0.5, 0.3333, 0.3375], ["H", 0.6667, 0.6667, 0.3375], ["H", 0.8333, 0.0, 0.3375], ["H", 0.6667, 0.1667, 0.3375], ["H", 0.8333, 0.5, 0.3375], ["H", 0.0, 0.8333, 0.3375], ["H", 0.0, 0.3333, 0.3375], ["Si", 0.9998, 0.5006, 0.9993], ["Si", 0.1662, 0.8344, 0.9992], ["Si", 0.0007, 0.9983, 0.0004], ["Si", 0.1671, 0.3384, 0.0008], ["Si", 0.3391, 0.6733, 0.0005], ["Si", 0.335, 0.1687, 0.9993], ["Si", 0.4973, 0.4995, 0.9988], ["Si", 0.6692, 0.8383, 0.9995], ["Si", 0.5022, 0.0042, 0.9992], ["Si", 0.6666, 0.3357, 0.0009], ["Si", 0.8353, 0.6685, 0.9993], ["Si", 0.8361, 0.1691, 0.9997], ["C", 0.1677, 0.668, 0.0128], ["C", 0.3338, 0.0013, 0.0127], ["C", 0.1675, 0.1686, 0.0127], ["C", 0.3352, 0.504, 0.0138], ["C", 0.5039, 0.839, 0.0134], ["C", 0.4993, 0.3349, 0.0136], ["C", 0.6668, 0.6679, 0.0121], ["C", 0.8355, 0.0016, 0.0137], ["C", 0.668, 0.1688, 0.0133], ["C", 0.8348, 0.5025, 0.0132], ["C", 0.0003, 0.8328, 0.0138], ["C", 0.0001, 0.3361, 0.0138], ["Si", 0.1666, 0.6667, 0.054], ["Si", 0.3334, 0.0002, 0.0539], ["Si", 0.1668, 0.1669, 0.0541], ["Si", 0.3339, 0.5008, 0.0544], ["Si", 0.5009, 0.8346, 0.0543], ["Si", 0.4996, 0.3336, 0.0543], ["Si", 0.6666, 0.6668, 0.0537], ["Si", 0.8336, 0.0001, 0.0543], ["Si", 0.6667, 0.1667, 0.0542], ["Si", 0.8338, 0.5007, 0.0542], ["Si", 0.9998, 0.8329, 0.0544], ["Si", 0.9999, 0.3339, 0.0544], ["C", 0.1667, 0.5, 0.0678], ["C", 0.3333, 0.8333, 0.0678], ["C", 0.1667, 1.0, 0.0678], ["C", 0.3333, 0.3333, 0.0678], ["C", 0.5, 0.6667, 0.0678], ["C", 0.5, 0.1667, 0.0678], ["C", 0.6667, 0.5, 0.0678], ["C", 0.8333, 0.8333, 0.0678], ["C", 0.6667, 1.0, 0.0678], ["C", 0.8333, 0.3333, 0.0678], ["C", 0.0, 0.6667, 0.0678], ["C", 0.0, 0.1667, 0.0678], ["Si", 0.1667, 0.5, 0.1087], ["Si", 0.3333, 0.8333, 0.1087], ["Si", 0.1667, 1.0, 0.1087], ["Si", 0.3333, 0.3333, 0.1087], ["Si", 0.5, 0.6667, 0.1087], ["Si", 0.5, 0.1667, 0.1087], ["Si", 0.6667, 0.5, 0.1087], ["Si", 0.8333, 0.8333, 0.1087], ["Si", 0.6667, 1.0, 0.1087], ["Si", 0.8333, 0.3333, 0.1087], ["Si", 0.0, 0.6667, 0.1087], ["Si", 0.0, 0.1667, 0.1087], ["C", 0.1667, 0.6667, 0.1223], ["C", 0.3333, 0.0, 0.1223], ["C", 0.1667, 0.1667, 0.1223], ["C", 0.3333, 0.5, 0.1223], ["C", 0.5, 0.8333, 0.1223], ["C", 0.5, 0.3333, 0.1223], ["C", 0.6667, 0.6667, 0.1223], ["C", 0.8333, 0.0, 0.1223], ["C", 0.6667, 0.1667, 0.1223], ["C", 0.8333, 0.5, 0.1223], ["C", 0.0, 0.8333, 0.1223], ["C", 0.0, 0.3333, 0.1223], ["Si", 0.1667, 0.6667, 0.1631], ["Si", 0.3333, 0.0, 0.1631], ["Si", 0.1667, 0.1667, 0.1631], ["Si", 0.3333, 0.5, 0.1631], ["Si", 0.5, 0.8333, 0.1631], ["Si", 0.5, 0.3333, 0.1631], ["Si", 0.6667, 0.6667, 0.1631], ["Si", 0.8333, 0.0, 0.1631], ["Si", 0.6667, 0.1667, 0.1631], ["Si", 0.8333, 0.5, 0.1631], ["Si", 0.0, 0.8333, 0.1631], ["Si", 0.0, 0.3333, 0.1631], ["C", 1.0, 0.5, 0.1765], ["C", 0.1667, 0.8333, 0.1765], ["C", 0.0, 0.0, 0.1765], ["C", 0.1667, 0.3333, 0.1765], ["C", 0.3333, 0.6667, 0.1765], ["C", 0.3333, 0.1667, 0.1765], ["C", 0.5, 0.5, 0.1765], ["C", 0.6667, 0.8333, 0.1765], ["C", 0.5, 1.0, 0.1765], ["C", 0.6667, 0.3333, 0.1765], ["C", 0.8333, 0.6667, 0.1765], ["C", 0.8333, 0.1667, 0.1765], ["Si", 1.0, 0.5, 0.2174], ["Si", 0.1667, 0.8333, 0.2174], ["Si", 0.0, 0.0, 0.2174], ["Si", 0.1667, 0.3333, 0.2174], ["Si", 0.3333, 0.6667, 0.2174], ["Si", 0.3333, 0.1667, 0.2174], ["Si", 0.5, 0.5, 0.2174], ["Si", 0.6667, 0.8333, 0.2174], ["Si", 0.5, 1.0, 0.2174], ["Si", 0.6667, 0.3333, 0.2174], ["Si", 0.8333, 0.6667, 0.2174], ["Si", 0.8333, 0.1667, 0.2174], ["C", 0.1667, 0.6667, 0.231], ["C", 0.3333, 0.0, 0.231], ["C", 0.1667, 0.1667, 0.231], ["C", 0.3333, 0.5, 0.231], ["C", 0.5, 0.8333, 0.231], ["C", 0.5, 0.3333, 0.231], ["C", 0.6667, 0.6667, 0.231], ["C", 0.8333, 0.0, 0.231], ["C", 0.6667, 0.1667, 0.231], ["C", 0.8333, 0.5, 0.231], ["C", 0.0, 0.8333, 0.231], ["C", 0.0, 0.3333, 0.231], ["H", 0.1667, 0.6667, 0.2541], ["H", 0.3333, 0.0, 0.2541], ["H", 0.1667, 0.1667, 0.2541], ["H", 0.3333, 0.5, 0.2541], ["H", 0.5, 0.8333, 0.2541], ["H", 0.5, 0.3333, 0.2541], ["H", 0.6667, 0.6667, 0.2541], ["H", 0.8333, 0.0, 0.2541], ["H", 0.6667, 0.1667, 0.2541], ["H", 0.8333, 0.5, 0.2541], ["H", 0.0, 0.8333, 0.2541], ["H", 0.0, 0.3333, 0.2541], ["O", 0.0081, 0.0069, 0.6276], ["O", 0.5077, 0.9908, 0.6271], ["O", 0.1701, 0.9201, 0.8991], ["Sc", 0.8295, 0.4967, 0.709], ["O", 0.381, 0.8274, 0.7971], ["O", 0.8378, 0.667, 0.963], ["O", 0.814, 0.309, 0.6817], ["O", 0.2789, 0.7102, 0.9108], ["Sc", 0.6482, 0.6622, 0.9386], ["O", 0.0085, 0.6655, 0.6876], ["Sc", 0.6999, 0.8368, 0.8795], ["O", 0.4094, 0.2564, 0.907], ["Sc", 0.4813, 0.8588, 0.9311], ["O", 0.8439, 0.1649, 0.965], ["Sc", 0.6657, 0.6288, 0.6513], ["O", 0.998, 0.4983, 0.9633], ["Sc", 0.8178, 0.4764, 0.936], ["O", 0.2079, 0.122, 0.852], ["O", 0.3441, 0.1771, 0.9636], ["Sc", 0.3609, 0.9632, 0.7041], ["O", 0.3276, 0.6652, 0.6286], ["O", 0.0034, 0.989, 0.7343], ["O", 0.0721, 0.1428, 0.9168], ["O", 0.2454, 0.6452, 0.856], ["O", 0.9464, 0.8577, 0.7938], ["O", 0.3501, 0.6879, 0.965], ["Sc", 0.4919, 0.3404, 0.6992], ["O", 0.5595, 0.2167, 0.8581], ["O", 0.3104, 0.3161, 0.6795], ["O", 0.3011, 0.5767, 0.7374], ["O", 0.0832, 0.2571, 0.754], ["O", 0.198, 0.8202, 0.7314], ["Sc", 0.9459, 0.0336, 0.7727], ["Sc", 0.1711, 0.6101, 0.7156], ["Sc", 0.6362, 0.1778, 0.6503], ["O", 0.8684, 0.6673, 0.7374], ["O", 0.6216, 0.0081, 0.6812], ["O", 0.7001, 0.4688, 0.7888], ["Sc", 0.2319, 0.3148, 0.8198], ["O", 0.8284, 0.6654, 0.6269], ["Zr", 0.9799, 0.3071, 0.659], ["O", 0.7517, 0.0091, 0.7849], ["O", 0.654, 0.8165, 0.6283], ["O", 0.2567, 0.4436, 0.9137], ["Sc", 0.5245, 0.3147, 0.7685], ["Sc", 0.1459, 0.1826, 0.7154], ["O", 0.7756, 0.4953, 0.85], ["Sc", 0.5167, 0.1835, 0.9377], ["Zr", 0.0659, 0.1838, 0.8759], ["Sc", 0.172, 0.1237, 0.6531], ["O", 0.8369, 0.8365, 0.9166], ["O", 0.1283, 0.8014, 0.8407], ["Sc", 0.3275, 0.4845, 0.6561], ["Sc", 0.6196, 0.4582, 0.8754], ["O", 0.4709, 0.0261, 0.9045], ["O", 0.6586, 0.3333, 0.6262], ["Sc", 0.7058, 0.3395, 0.8211], ["Zr", 0.0209, 0.843, 0.9335], ["Sc", 0.1353, 0.6713, 0.652], ["Zr", 0.5087, 0.8326, 0.6572], ["O", 0.5021, 0.0105, 0.9633], ["Zr", 0.0364, 0.8323, 0.7156], ["Zr", 0.1443, 0.7318, 0.8827], ["Sc", 0.3576, 0.1044, 0.8783], ["Sc", 0.1876, 0.5385, 0.9418], ["O", 0.3655, 0.303, 0.7358], ["O", 0.9092, 0.9672, 0.8588], ["O", 0.1505, 0.4942, 0.6762], ["O", 0.9868, 0.647, 0.9122], ["O", 0.6841, 0.528, 0.9149], ["O", 0.2273, 0.376, 0.8592], ["O", 0.0051, 0.489, 0.6279], ["O", 0.5617, 0.6114, 0.8653], ["O", 0.3297, 0.1628, 0.6268], ["Sc", 0.2816, 0.2978, 0.9366], ["O", 0.5324, 0.7197, 0.9111], ["O", 0.6469, 0.3332, 0.7305], ["O", 0.7168, 0.289, 0.9133], ["O", 0.9753, 0.462, 0.7346], ["O", 0.1526, 0.8343, 0.9639], ["O", 0.5038, 0.6563, 0.6737], ["O", 0.3884, 0.3628, 0.7924], ["O", 0.8533, 0.2855, 0.8075], ["O", 0.5119, 0.0144, 0.7371], ["O", 0.4886, 0.4953, 0.9633], ["O", 0.1742, 0.3567, 0.9657], ["Zr", 0.6803, 0.1373, 0.8831], ["O", 0.7035, 0.997, 0.9101], ["Sc", 0.3633, 0.5769, 0.8811], ["Sc", 0.8276, 0.0962, 0.8268], ["O", 0.0268, 0.5964, 0.7903], ["O", 0.1645, 0.8285, 0.627], ["O", 0.0244, 0.1749, 0.6813], ["O", 0.6533, 0.9726, 0.8527], ["O", 0.6646, 0.3383, 0.9656], ["Sc", 0.0437, 0.9394, 0.8325], ["Sc", 0.6678, 0.1659, 0.7127], ["Sc", 0.8789, 0.6522, 0.7801], ["O", 0.5053, 0.1653, 0.6862], ["O", 0.3171, 0.7907, 0.6805], ["O", 0.546, 0.1724, 0.7922], ["O", 0.8237, 0.1785, 0.6282], ["O", 0.6722, 0.8458, 0.9637], ["O", 0.158, 0.3241, 0.6288], ["Sc", 0.2943, 0.424, 0.7601], ["O", 0.6722, 0.5121, 0.685], ["O", 0.996, 0.9819, 0.9648], ["Zr", 0.2105, 0.6782, 0.8145], ["O", 0.4896, 0.4979, 0.6271], ["Sc", 0.547, 0.9948, 0.7793], ["Sc", 0.999, 0.3988, 0.7753], ["Sc", 0.8589, 0.027, 0.9395], ["O", 0.1944, 0.4729, 0.798], ["O", 0.0331, 0.1341, 0.8121], ["O", 0.8973, 0.2166, 0.8673], ["O", 0.1887, 0.0162, 0.6921]]}, "structure_after_r2scan": {"lattice_angstrom": [[9.228, 5.328, 0.0], [-9.228, 5.328, 0.0], [0.0, 0.0, 46.323]], "sites_fractional": [["Si", 0.998, 0.4964, 0.592], ["Si", 0.165, 0.8335, 0.5919], ["Si", 0.9998, 0.999, 0.5927], ["Si", 0.1635, 0.3287, 0.5919], ["Si", 0.3305, 0.6652, 0.5919], ["Si", 0.3333, 0.1654, 0.5918], ["Si", 0.4973, 0.497, 0.5912], ["Si", 0.6655, 0.8298, 0.5922], ["Si", 0.4982, 0.9971, 0.591], ["Si", 0.6645, 0.3351, 0.5912], ["Si", 0.8344, 0.6667, 0.5919], ["Si", 0.8293, 0.1658, 0.592], ["C", 0.1647, 0.6648, 0.5785], ["C", 0.3329, 0.9986, 0.5782], ["C", 0.1659, 0.1655, 0.5782], ["C", 0.3299, 0.4979, 0.5789], ["C", 0.4986, 0.8303, 0.5784], ["C", 0.498, 0.3327, 0.5777], ["C", 0.6653, 0.6645, 0.5782], ["C", 0.8312, 0.9989, 0.5794], ["C", 0.6643, 0.1659, 0.5781], ["C", 0.8339, 0.4995, 0.5783], ["C", 0.9993, 0.8335, 0.5782], ["C", 0.998, 0.3302, 0.5785], ["Si", 0.1662, 0.6662, 0.5375], ["Si", 0.3332, 0.9998, 0.5374], ["Si", 0.1665, 0.1664, 0.5375], ["Si", 0.3324, 0.4994, 0.5375], ["Si", 0.4996, 0.8325, 0.5374], ["Si", 0.4995, 0.3332, 0.5372], ["Si", 0.6665, 0.6663, 0.5374], ["Si", 0.833, 0.9997, 0.5379], ["Si", 0.6662, 0.1665, 0.5373], ["Si", 0.8337, 0.5001, 0.5375], ["Si", 0.9999, 0.8335, 0.5376], ["Si", 0.9996, 0.3325, 0.5375], ["C", 0.1667, 0.5, 0.5238], ["C", 0.3333, 0.8333, 0.5238], ["C", 0.1667, 1.0, 0.5238], ["C", 0.3333, 0.3333, 0.5238], ["C", 0.5, 0.6667, 0.5238], ["C", 0.5, 0.1667, 0.5238], ["C", 0.6667, 0.5, 0.5238], ["C", 0.8333, 0.8333, 0.5238], ["C", 0.6667, 1.0, 0.5238], ["C", 0.8333, 0.3333, 0.5238], ["C", 0.0, 0.6667, 0.5238], ["C", 0.0, 0.1667, 0.5238], ["Si", 0.1667, 0.5, 0.4829], ["Si", 0.3333, 0.8333, 0.4829], ["Si", 0.1667, 1.0, 0.4829], ["Si", 0.3333, 0.3333, 0.4829], ["Si", 0.5, 0.6667, 0.4829], ["Si", 0.5, 0.1667, 0.4829], ["Si", 0.6667, 0.5, 0.4829], ["Si", 0.8333, 0.8333, 0.4829], ["Si", 0.6667, 1.0, 0.4829], ["Si", 0.8333, 0.3333, 0.4829], ["Si", 0.0, 0.6667, 0.4829], ["Si", 0.0, 0.1667, 0.4829], ["C", 0.1667, 0.6667, 0.4693], ["C", 0.3333, 0.0, 0.4693], ["C", 0.1667, 0.1667, 0.4693], ["C", 0.3333, 0.5, 0.4693], ["C", 0.5, 0.8333, 0.4693], ["C", 0.5, 0.3333, 0.4693], ["C", 0.6667, 0.6667, 0.4693], ["C", 0.8333, 0.0, 0.4693], ["C", 0.6667, 0.1667, 0.4693], ["C", 0.8333, 0.5, 0.4693], ["C", 0.0, 0.8333, 0.4693], ["C", 0.0, 0.3333, 0.4693], ["Si", 0.1667, 0.6667, 0.4285], ["Si", 0.3333, 0.0, 0.4285], ["Si", 0.1667, 0.1667, 0.4285], ["Si", 0.3333, 0.5, 0.4285], ["Si", 0.5, 0.8333, 0.4285], ["Si", 0.5, 0.3333, 0.4285], ["Si", 0.6667, 0.6667, 0.4285], ["Si", 0.8333, 0.0, 0.4285], ["Si", 0.6667, 0.1667, 0.4285], ["Si", 0.8333, 0.5, 0.4285], ["Si", 0.0, 0.8333, 0.4285], ["Si", 0.0, 0.3333, 0.4285], ["C", 1.0, 0.5, 0.4151], ["C", 0.1667, 0.8333, 0.4151], ["C", 0.0, 0.0, 0.4151], ["C", 0.1667, 0.3333, 0.4151], ["C", 0.3333, 0.6667, 0.4151], ["C", 0.3333, 0.1667, 0.4151], ["C", 0.5, 0.5, 0.4151], ["C", 0.6667, 0.8333, 0.4151], ["C", 0.5, 1.0, 0.4151], ["C", 0.6667, 0.3333, 0.4151], ["C", 0.8333, 0.6667, 0.4151], ["C", 0.8333, 0.1667, 0.4151], ["Si", 1.0, 0.5, 0.3742], ["Si", 0.1667, 0.8333, 0.3742], ["Si", 0.0, 0.0, 0.3742], ["Si", 0.1667, 0.3333, 0.3742], ["Si", 0.3333, 0.6667, 0.3742], ["Si", 0.3333, 0.1667, 0.3742], ["Si", 0.5, 0.5, 0.3742], ["Si", 0.6667, 0.8333, 0.3742], ["Si", 0.5, 1.0, 0.3742], ["Si", 0.6667, 0.3333, 0.3742], ["Si", 0.8333, 0.6667, 0.3742], ["Si", 0.8333, 0.1667, 0.3742], ["C", 0.1667, 0.6667, 0.3606], ["C", 0.3333, 0.0, 0.3606], ["C", 0.1667, 0.1667, 0.3606], ["C", 0.3333, 0.5, 0.3606], ["C", 0.5, 0.8333, 0.3606], ["C", 0.5, 0.3333, 0.3606], ["C", 0.6667, 0.6667, 0.3606], ["C", 0.8333, 0.0, 0.3606], ["C", 0.6667, 0.1667, 0.3606], ["C", 0.8333, 0.5, 0.3606], ["C", 0.0, 0.8333, 0.3606], ["C", 0.0, 0.3333, 0.3606], ["H", 0.1667, 0.6667, 0.3375], ["H", 0.3333, 0.0, 0.3375], ["H", 0.1667, 0.1667, 0.3375], ["H", 0.3333, 0.5, 0.3375], ["H", 0.5, 0.8333, 0.3375], ["H", 0.5, 0.3333, 0.3375], ["H", 0.6667, 0.6667, 0.3375], ["H", 0.8333, 0.0, 0.3375], ["H", 0.6667, 0.1667, 0.3375], ["H", 0.8333, 0.5, 0.3375], ["H", 0.0, 0.8333, 0.3375], ["H", 0.0, 0.3333, 0.3375], ["Si", 0.0002, 0.4992, 0.9995], ["Si", 0.1664, 0.8336, 0.9993], ["Si", 0.001, 0.9972, 0.0004], ["Si", 0.1671, 0.3372, 0.0008], ["Si", 0.3386, 0.6717, 0.0006], ["Si", 0.3356, 0.1678, 0.9994], ["Si", 0.4972, 0.4981, 0.999], ["Si", 0.669, 0.837, 0.9995], ["Si", 0.502, 0.0028, 0.9993], ["Si", 0.6666, 0.3341, 0.001], ["Si", 0.8356, 0.6672, 0.9994], ["Si", 0.8362, 0.168, 0.9997], ["C", 0.1679, 0.6673, 0.0128], ["C", 0.334, 0.0004, 0.0127], ["C", 0.1678, 0.1677, 0.0125], ["C", 0.3351, 0.5029, 0.0138], ["C", 0.5036, 0.8376, 0.0134], ["C", 0.4998, 0.3341, 0.0136], ["C", 0.667, 0.667, 0.012], ["C", 0.8356, 0.0005, 0.0136], ["C", 0.6682, 0.1676, 0.0133], ["C", 0.8348, 0.5012, 0.0131], ["C", 0.0006, 0.832, 0.0138], ["C", 0.0003, 0.3347, 0.0138], ["Si", 0.1666, 0.6665, 0.054], ["Si", 0.3334, 0.0, 0.0539], ["Si", 0.1669, 0.1667, 0.054], ["Si", 0.3338, 0.5006, 0.0544], ["Si", 0.5008, 0.8344, 0.0543], ["Si", 0.4996, 0.3334, 0.0543], ["Si", 0.6667, 0.6666, 0.0537], ["Si", 0.8336, 0.9999, 0.0542], ["Si", 0.6668, 0.1665, 0.0541], ["Si", 0.8338, 0.5003, 0.0542], ["Si", 0.9998, 0.8327, 0.0544], ["Si", 0.9998, 0.3336, 0.0544], ["C", 0.1667, 0.5, 0.0678], ["C", 0.3333, 0.8333, 0.0678], ["C", 0.1667, 1.0, 0.0678], ["C", 0.3333, 0.3333, 0.0678], ["C", 0.5, 0.6667, 0.0678], ["C", 0.5, 0.1667, 0.0678], ["C", 0.6667, 0.5, 0.0678], ["C", 0.8333, 0.8333, 0.0678], ["C", 0.6667, 1.0, 0.0678], ["C", 0.8333, 0.3333, 0.0678], ["C", 0.0, 0.6667, 0.0678], ["C", 0.0, 0.1667, 0.0678], ["Si", 0.1667, 0.5, 0.1087], ["Si", 0.3333, 0.8333, 0.1087], ["Si", 0.1667, 1.0, 0.1087], ["Si", 0.3333, 0.3333, 0.1087], ["Si", 0.5, 0.6667, 0.1087], ["Si", 0.5, 0.1667, 0.1087], ["Si", 0.6667, 0.5, 0.1087], ["Si", 0.8333, 0.8333, 0.1087], ["Si", 0.6667, 1.0, 0.1087], ["Si", 0.8333, 0.3333, 0.1087], ["Si", 0.0, 0.6667, 0.1087], ["Si", 0.0, 0.1667, 0.1087], ["C", 0.1667, 0.6667, 0.1223], ["C", 0.3333, 0.0, 0.1223], ["C", 0.1667, 0.1667, 0.1223], ["C", 0.3333, 0.5, 0.1223], ["C", 0.5, 0.8333, 0.1223], ["C", 0.5, 0.3333, 0.1223], ["C", 0.6667, 0.6667, 0.1223], ["C", 0.8333, 0.0, 0.1223], ["C", 0.6667, 0.1667, 0.1223], ["C", 0.8333, 0.5, 0.1223], ["C", 0.0, 0.8333, 0.1223], ["C", 0.0, 0.3333, 0.1223], ["Si", 0.1667, 0.6667, 0.1631], ["Si", 0.3333, 0.0, 0.1631], ["Si", 0.1667, 0.1667, 0.1631], ["Si", 0.3333, 0.5, 0.1631], ["Si", 0.5, 0.8333, 0.1631], ["Si", 0.5, 0.3333, 0.1631], ["Si", 0.6667, 0.6667, 0.1631], ["Si", 0.8333, 0.0, 0.1631], ["Si", 0.6667, 0.1667, 0.1631], ["Si", 0.8333, 0.5, 0.1631], ["Si", 0.0, 0.8333, 0.1631], ["Si", 0.0, 0.3333, 0.1631], ["C", 1.0, 0.5, 0.1765], ["C", 0.1667, 0.8333, 0.1765], ["C", 0.0, 0.0, 0.1765], ["C", 0.1667, 0.3333, 0.1765], ["C", 0.3333, 0.6667, 0.1765], ["C", 0.3333, 0.1667, 0.1765], ["C", 0.5, 0.5, 0.1765], ["C", 0.6667, 0.8333, 0.1765], ["C", 0.5, 1.0, 0.1765], ["C", 0.6667, 0.3333, 0.1765], ["C", 0.8333, 0.6667, 0.1765], ["C", 0.8333, 0.1667, 0.1765], ["Si", 1.0, 0.5, 0.2174], ["Si", 0.1667, 0.8333, 0.2174], ["Si", 0.0, 0.0, 0.2174], ["Si", 0.1667, 0.3333, 0.2174], ["Si", 0.3333, 0.6667, 0.2174], ["Si", 0.3333, 0.1667, 0.2174], ["Si", 0.5, 0.5, 0.2174], ["Si", 0.6667, 0.8333, 0.2174], ["Si", 0.5, 1.0, 0.2174], ["Si", 0.6667, 0.3333, 0.2174], ["Si", 0.8333, 0.6667, 0.2174], ["Si", 0.8333, 0.1667, 0.2174], ["C", 0.1667, 0.6667, 0.231], ["C", 0.3333, 0.0, 0.231], ["C", 0.1667, 0.1667, 0.231], ["C", 0.3333, 0.5, 0.231], ["C", 0.5, 0.8333, 0.231], ["C", 0.5, 0.3333, 0.231], ["C", 0.6667, 0.6667, 0.231], ["C", 0.8333, 0.0, 0.231], ["C", 0.6667, 0.1667, 0.231], ["C", 0.8333, 0.5, 0.231], ["C", 0.0, 0.8333, 0.231], ["C", 0.0, 0.3333, 0.231], ["H", 0.1667, 0.6667, 0.2541], ["H", 0.3333, 0.0, 0.2541], ["H", 0.1667, 0.1667, 0.2541], ["H", 0.3333, 0.5, 0.2541], ["H", 0.5, 0.8333, 0.2541], ["H", 0.5, 0.3333, 0.2541], ["H", 0.6667, 0.6667, 0.2541], ["H", 0.8333, 0.0, 0.2541], ["H", 0.6667, 0.1667, 0.2541], ["H", 0.8333, 0.5, 0.2541], ["H", 0.0, 0.8333, 0.2541], ["H", 0.0, 0.3333, 0.2541], ["O", 0.009, 0.0083, 0.6276], ["O", 0.5085, 0.9923, 0.6269], ["O", 0.1716, 0.9154, 0.899], ["Sc", 0.8323, 0.4991, 0.7086], ["O", 0.3843, 0.8265, 0.797], ["O", 0.8386, 0.6651, 0.963], ["O", 0.8155, 0.31, 0.6814], ["O", 0.2809, 0.7057, 0.9107], ["Sc", 0.6493, 0.6591, 0.9391], ["O", 0.0116, 0.6662, 0.6874], ["Sc", 0.7032, 0.8325, 0.88], ["O", 0.412, 0.2536, 0.9068], ["Sc", 0.4809, 0.8542, 0.9316], ["O", 0.844, 0.1632, 0.9649], ["Sc", 0.6669, 0.6311, 0.6508], ["O", 0.9994, 0.4967, 0.9635], ["Sc", 0.8195, 0.4728, 0.9365], ["O", 0.2107, 0.1181, 0.8519], ["O", 0.3457, 0.1753, 0.9636], ["Sc", 0.3646, 0.9643, 0.7037], ["O", 0.3288, 0.6661, 0.6285], ["O", 0.0082, 0.9909, 0.7342], ["O", 0.0741, 0.1405, 0.9169], ["O", 0.2472, 0.6406, 0.8559], ["O", 0.9505, 0.8576, 0.7936], ["O", 0.3491, 0.6844, 0.9649], ["Sc", 0.4953, 0.3439, 0.6991], ["O", 0.5624, 0.2124, 0.8581], ["O", 0.3134, 0.3182, 0.6795], ["O", 0.2999, 0.576, 0.7381], ["O", 0.0871, 0.2581, 0.7544], ["O", 0.2006, 0.8218, 0.731], ["Sc", 0.9489, 0.0322, 0.7725], ["Sc", 0.1734, 0.6111, 0.7151], ["Sc", 0.6364, 0.1796, 0.6499], ["O", 0.8736, 0.6693, 0.7372], ["O", 0.6198, 0.0079, 0.6812], ["O", 0.7041, 0.4685, 0.7887], ["Sc", 0.2333, 0.3127, 0.8199], ["O", 0.8296, 0.6668, 0.6268], ["Zr", 0.9817, 0.3087, 0.6582], ["O", 0.7558, 0.0109, 0.7844], ["O", 0.6553, 0.8169, 0.628], ["O", 0.2617, 0.4425, 0.9142], ["Sc", 0.5278, 0.3132, 0.7683], ["Sc", 0.1501, 0.1852, 0.715], ["O", 0.777, 0.4911, 0.8508], ["Sc", 0.5178, 0.1798, 0.938], ["Zr", 0.0683, 0.1784, 0.876], ["Sc", 0.1743, 0.1251, 0.6526], ["O", 0.838, 0.8337, 0.9167], ["O", 0.1326, 0.7997, 0.8407], ["Sc", 0.3294, 0.4858, 0.6557], ["Sc", 0.6203, 0.4505, 0.8765], ["O", 0.4726, 0.0222, 0.9045], ["O", 0.6588, 0.3346, 0.6261], ["Sc", 0.7096, 0.3395, 0.821], ["Zr", 0.0223, 0.8396, 0.9338], ["Sc", 0.1375, 0.6723, 0.6515], ["Zr", 0.5099, 0.8336, 0.6564], ["O", 0.5028, 0.008, 0.9634], ["Zr", 0.0404, 0.8347, 0.7148], ["Zr", 0.1449, 0.7265, 0.8828], ["Sc", 0.3602, 0.1003, 0.8782], ["Sc", 0.1876, 0.5352, 0.9418], ["O", 0.3686, 0.3054, 0.7358], ["O", 0.9127, 0.9623, 0.859], ["O", 0.1529, 0.4956, 0.676], ["O", 0.9885, 0.6427, 0.9126], ["O", 0.6857, 0.5248, 0.9156], ["O", 0.2316, 0.3712, 0.8598], ["O", 0.0068, 0.4893, 0.6278], ["O", 0.5655, 0.6073, 0.8661], ["O", 0.332, 0.1642, 0.6267], ["Sc", 0.2831, 0.2954, 0.937], ["O", 0.5344, 0.7169, 0.9114], ["O", 0.6498, 0.3353, 0.7302], ["O", 0.719, 0.2863, 0.9131], ["O", 0.9775, 0.4617, 0.7345], ["O", 0.154, 0.8332, 0.964], ["O", 0.5054, 0.6579, 0.6733], ["O", 0.3901, 0.3585, 0.7927], ["O", 0.8573, 0.2847, 0.8078], ["O", 0.5158, 0.0173, 0.7371], ["O", 0.4888, 0.4934, 0.9634], ["O", 0.1741, 0.3541, 0.9656], ["Zr", 0.6821, 0.1328, 0.8832], ["O", 0.7042, 0.9927, 0.9103], ["Sc", 0.3662, 0.574, 0.8813], ["Sc", 0.8308, 0.0944, 0.8266], ["O", 0.0309, 0.5958, 0.79], ["O", 0.1658, 0.829, 0.6269], ["O", 0.0275, 0.1788, 0.6815], ["O", 0.6583, 0.9702, 0.8527], ["O", 0.6644, 0.3353, 0.9656], ["Sc", 0.0471, 0.9362, 0.8324], ["Sc", 0.6708, 0.1679, 0.7122], ["Sc", 0.8831, 0.652, 0.7797], ["O", 0.5078, 0.1682, 0.6863], ["O", 0.3188, 0.7914, 0.6803], ["O", 0.5515, 0.1722, 0.7921], ["O", 0.8239, 0.1794, 0.6281], ["O", 0.672, 0.8436, 0.9636], ["O", 0.1595, 0.3249, 0.6286], ["Sc", 0.2977, 0.4247, 0.7605], ["O", 0.675, 0.516, 0.685], ["O", 0.9959, 0.9792, 0.9648], ["Zr", 0.2138, 0.6768, 0.8145], ["O", 0.4909, 0.4981, 0.627], ["Sc", 0.5498, 0.9938, 0.7788], ["Sc", 0.0027, 0.3985, 0.775], ["Sc", 0.8591, 0.0245, 0.94], ["O", 0.1978, 0.4709, 0.7984], ["O", 0.0354, 0.1316, 0.8122], ["O", 0.9007, 0.2129, 0.8676], ["O", 0.1935, 0.0198, 0.6921]]}, "definitions": "The barrier for holes is the channel's valence edge less the insulator's, and that for electrons is the insulator's conduction edge less the channel's. By our own rule, the glass's valence edge passes over one filled level for every 20 anions, which in oxides usually puts it 0.2 to 0.7 eV under the highest, and with nitrogen can put it further. Its conduction edge passes over up to as many empty levels that are spread over fewer than ten atoms.", "run_times": ["r²SCAN and HSE06 on the channel's crystal (8 atoms): 8 s on 16 vCPUs (Intel Xeon).", "melt, quench and vibrations of the glass with PET-MAD, 6 runs (104 atoms): 4,457 to 4,699 s each on 4 vCPUs (AMD EPYC).", "r²SCAN relaxation of the glass in the DFT code, 6 runs (104 atoms): 127 to 470 s each on 16 vCPUs (AMD EPYC, Intel Xeon).", "levels of the glass in the DFT code, once with HSE06 and twice with dielectric-dependent PBE0, 6 runs (104 atoms): 220 to 714 s each on 16 vCPUs (AMD EPYC, Intel Xeon).", "melt and quench of the insulator on the channel with PET-MAD, 10 runs (284 atoms): 745 to 1,424 s each on 16 vCPUs (AMD EPYC, Intel Xeon).", "r²SCAN relaxation of the stack in the DFT code, 10 runs (380 atoms): 248 to 356 s each on 16 vCPUs (AMD EPYC, Intel Xeon)."]}